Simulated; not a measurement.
{"subject": "A step of wet etching: the Si–Si bond of Si(SiH₃)₂F–SiH₃, attacked in water by HO₂⁻, as an oxidant, with 3 further water molecules", "context": "The cluster is a free molecule that stands for one site of silicon, with no lattice to hold it. The etchant is met in the SC-1 clean. Clusters and etchants are crossed systematically, so this needn't be a workable etch, and one step's rate isn't a film's etch rate.", "cluster_smiles": "F[Si:1]([SiH3])([SiH3])[SiH3:2]", "etchant_smiles": "[O-:3][OH:4]", "numbered_atoms": "1 is the centre, 2 leaves it, and 3 or an atom like it attacks, and parts from 4. Protons on N, O, S and halogens are free to move, so the names are of the starting forms.", "total_charge": -1, "method": {"search": "A learned potential (OrbMol-v2), with a correction for the solvent that we fitted to DFT, searched at random for the complexes, intermediates and saddles, with protons passing directly or by way of the other molecules. It kept only paths on which the named etchant breaks the named bond, though a water may bind the centre too, and which leave the cluster's other bonds whole. So an attack by another of the molecules, on another bond or on a capping group may be faster. Most of that search ran on a quicker network that we taught to copy the potential, which then refined the lowest. All structures are closed shells, so no path by way of radicals, or of the solid's own electrons and holes, was searched.", "structures_and_vibrations": "B3LYP-D4 in PySCF, in a C-PCM continuum of water with SMD's radii (but at least 2 Å for metals), then converged the lowest candidates, followed each saddle downhill to both its ends by relaxations in short steps, and gave the vibrations, by differences of its forces. Its basis is def2-SVP on H to F, and def2-TZVP on heavier atoms without the main groups' f functions, with diffuse functions on N, chalcogens and halogens. Every structure, vibration and energy here is from DFT or beyond. ", "energies": "Final energies are single points by PySCF, in the def2-TZVPD basis with density fitting, in SMD's continuum of water at 25 °C, with SMD18's radii for Br and I and at least 2 Å for each metal. Elements past Kr have def2's scalar-relativistic core potentials, and there is no other relativity, no spin–orbit coupling and no counterpoise correction. The second continuum is C-PCM, with 1.2 times the van der Waals radii (1.32 Å for H, and at least 2.4 Å for metals) and no surface tensions. The values in a vacuum are on the same structures. There most ions with two or more negative charges don't bind their last electrons, which only the basis holds in. CCSD(T) is a composite estimate of its basis limit in a vacuum, with ωB97M-V's solvation energy added: Hartree–Fock in quadruple zeta, MP2's correlation extrapolated from triple and quadruple zeta (both by PySCF), and Psi4's DLPNO-CCSD(T) less its local MP2 in triple zeta, with its normal cut-offs, but for a tight one on pairs and looser ones on triples. The bases are jun-cc-pV(n+d)Z for H, B to F and Al to Cl, cc-pwCVnZ for the d block, and aug-cc-pwCVnZ less its highest diffuse shell for the heavier p block, with core potentials from Cu on. The d block's outer cores and the heavier p block's d shells are correlated, and other cores are frozen. On 14 small reactions of ours, the local approximation was 0.014 eV (0.6% of their mean size) from canonical CCSD(T) on average, and at most 0.04 eV (3%), and bound every complex a little too weakly.", "charges_and_bond_orders": "Charges, Wiberg's bond orders (both in intrinsic atomic orbitals) and frontier levels are ωB97M-V's in SMD. Atoms are numbered by their lines in that point's own structure, and angles are in degrees.", "free_energies": "A free energy adds to each method's energy the zero-point and thermal terms of a rigid rotor and harmonic oscillator, with Grimme's free-rotor entropy for soft modes, at 1 mol/L. Each state is the lowest arrangement that was found for it, with no symmetry number or entropy of conformers, so values are for one bond. Changes of conformer and of hydrogen bonds, the moves of protons away from an intermediate's centre or within the reactants' and products' complexes, and a metal's uptake of water are all taken to be fast.", "barriers_and_rates": "The barrier is the largest rise in free energy along the path, from the separate reactants, their complex, or any intermediate that is reached before that rise's top. B3LYP-D4, with estimated thermal terms, judges which minima off the path are so reached. But where such a minimum seemed deep enough to raise the barrier, and its way in lay within about 30 kJ/mol of that top, ωB97M-V at 25 °C settles it for all methods. Every method's barrier is along the path that is lowest by ωB97M-V, which needn't be its own lowest. Rates are Eyring's, with no tunnelling or recrossing. The continuum is that of pure water at 25 °C at every temperature, which is a rough stand-in for a hot or concentrated bath, and its own entropy is counted in the energy. Bringing molecules together costs a gas's entropy here, so a barrier from the separate reactants probably grows too fast with temperature, by roughly 15 kJ/mol in 100 K, and these rates give no reliable activation energy."}, "known_errors": "These calculations missed their check against measurements, in every method. On 31 measured rates of molecules in water, ωB97M-V's barriers are 13 kJ/mol (17%) off on average, which is over a hundredfold in rate. It orders 49 of 53 clearly different pairs of molecules' rates rightly, but its differences are about as far off as the measured ones are large. Against 19 etch rates of Si, Ge and their compounds, each taken as one site's barrier, it's 27 kJ/mol (30%) off, and orders only 16 of 21 clear pairs rightly, so it doesn't predict selectivities. Its 22 activation energies are 30 kJ/mol (51%) too low on average. No molecule tested an oxidation, fluoride's attack on Si, or any bond of Si or Ge but Si–O, and nothing tested HfO₂, ZrO₂, a low-k film or any III–V compound but AlN. For Si–Si and Si–H bonds, ωB97M-V's barriers are 4 kJ/mol (5%) off on average against five etch rates of silicon, in baths with no oxidant. In our oxidations by peroxides, ωB97M-V is on average 14 kJ/mol (about 12% of the barrier) above CCSD(T) at 100 highest saddles whose O–O is over 1.7 Å, by up to 49, but on average level with it at 292 shorter ones. So a barrier with a long O–O is probably too high, and its choice between two mechanisms with unlike O–O lengths is unreliable. The products' complex is the lowest oxidised form that was found, which may lie further steps beyond the last saddle. In our own tests, three new searches in place of the one, with an earlier and less thorough way of following them up, moved 102 barriers by 4 kJ/mol (6%) on average, 13 of them by over 10, and by at most 26. Converging and vibrating the structures again in a triple-zeta basis on every atom moved 21 smaller cases' barriers by 1.2 kJ/mol (1.4%) on average, and by at most 4. The forces leave out the grid's response. Adding it, on a finer grid, moved 34 structures' free energies by 0.3 kJ/mol on average (0.4% of a typical barrier), and by at most 3.", "separate_reactants": {"about": "The zero of every level is the cluster alone at 1 mol/L, and the etchant together with its waters at 1 mol/L, each in the continuum. The etchant's waters are arranged as in a further search, for forms with fewer hydrogen bonds, whose softer vibrations lower the free energy. ", "cluster": {"centre": "Si2", "centre's_charge": 0.55, "centre's_neighbours": [{"atoms": "Si2–Si5", "group": "SiH₃, which leaves", "length_ang": 2.353, "bond_order": 0.97, "charge": 0.38}, {"atoms": "Si2–F1", "group": "F", "length_ang": 1.655, "bond_order": 0.59, "charge": -0.59, "hydrogen_bonds_accepted": 0, "angle_from_the_leaving_atom": 108}, {"atoms": "Si2–Si3", "group": "SiH₃", "length_ang": 2.353, "bond_order": 0.97, "charge": 0.38, "angle_from_the_leaving_atom": 111}, {"atoms": "Si2–Si4", "group": "SiH₃", "length_ang": 2.353, "bond_order": 0.97, "charge": 0.38, "angle_from_the_leaving_atom": 111}], "highest_filled_eV": -9.659, "lowest_empty_eV": 0.557}, "etchant_with_its_waters": {"molecules": "HO₂⁻ + 3 H₂O", "highest_filled_eV": -8.871, "imaginary_modes_counted_as_real_per_cm": ["54i"]}}, "mechanism": "oxidation in several steps", "lowest_path_found": [{"point": "the reactants' complex", "molecules": "Si₄H₉F + HO₂⁻ + 3 H₂O", "free_energy_at_25_C_kJ_per_mol": {"ωB97M-V": 32.4, "PBE0-D3(BJ)": 37.9, "r²SCAN-D4": 33.4, "LC-ωPBE-D3(BJ)": 37.1, "CCSD(T)": 42.1, "ωB97M-V in C-PCM": 31.9}, "energy_without_thermal_terms_by_ωB97M-V_kJ_per_mol": -39.6, "centre": "Si2", "centre's_charge": 0.55, "centre's_neighbours": [{"atoms": "Si2–Si5", "group": "SiH₃, which leaves", "length_ang": 2.347, "bond_order": 0.97, "charge": 0.39}, {"atoms": "Si2–F1", "group": "F", "length_ang": 1.686, "bond_order": 0.52, "charge": -0.63, "hydrogen_bonds_accepted": 0, "angle_from_the_leaving_atom": 103}, {"atoms": "Si2–Si3", "group": "SiH₃", "length_ang": 2.346, "bond_order": 0.97, "charge": 0.39, "angle_from_the_leaving_atom": 116}, {"atoms": "Si2–Si4", "group": "SiH₃", "length_ang": 2.35, "bond_order": 0.97, "charge": 0.39, "angle_from_the_leaving_atom": 114}]}, {"point": "held point 1", "what": "No lower saddle was found for this part, in which Si2–O6 forms. In its place this is the structure relaxed with Si2–O7 held apart, from which DFT falls to this part's other end when it's let go. But that descent doesn't close the held bond, and stops with those atoms still 3.16 Å apart.", "force_left_on_that_bond_eV_per_ang": 0.09, "free_energy_at_25_C_kJ_per_mol": {"ωB97M-V": 33.0, "PBE0-D3(BJ)": 40.6, "r²SCAN-D4": 33.6, "LC-ωPBE-D3(BJ)": 40.1, "CCSD(T)": 42.4, "ωB97M-V in C-PCM": 33.2}, "energy_without_thermal_terms_by_ωB97M-V_kJ_per_mol": -36.8, "centre": "Si2", "centre's_charge": 0.54, "centre's_neighbours": [{"atoms": "Si2–Si5", "group": "SiH₃, which leaves", "length_ang": 2.353, "bond_order": 0.97, "charge": 0.39}, {"atoms": "Si2–F1", "group": "F", "length_ang": 1.677, "bond_order": 0.54, "charge": -0.62, "hydrogen_bonds_accepted": 0, "angle_from_the_leaving_atom": 104}, {"atoms": "Si2–Si3", "group": "SiH₃", "length_ang": 2.347, "bond_order": 0.97, "charge": 0.39, "angle_from_the_leaving_atom": 115}, {"atoms": "Si2–Si4", "group": "SiH₃", "length_ang": 2.353, "bond_order": 0.96, "charge": 0.39, "angle_from_the_leaving_atom": 113}, {"atoms": "Si2–O7", "group": "O(O)", "length_ang": 3.767, "bond_order": 0, "charge": -0.61, "hydrogen_bonds_accepted": 2, "angle_from_the_leaving_atom": 66}]}, {"point": "intermediate 1", "what": "an adduct", "molecules": "Si₄H₁₀O₂F⁻ + 3 H₂O", "free_energy_at_25_C_kJ_per_mol": {"ωB97M-V": 27.2, "PBE0-D3(BJ)": 36.7, "r²SCAN-D4": 29.6, "LC-ωPBE-D3(BJ)": 35.0, "CCSD(T)": 39.9, "ωB97M-V in C-PCM": 23.8}, "energy_without_thermal_terms_by_ωB97M-V_kJ_per_mol": -47.5, "centre": "Si2", "centre's_charge": 0.56, "centre's_neighbours": [{"atoms": "Si2–Si5", "group": "SiH₃, which leaves", "length_ang": 2.351, "bond_order": 0.96, "charge": 0.38}, {"atoms": "Si2–F1", "group": "F", "length_ang": 1.74, "bond_order": 0.45, "charge": -0.66, "hydrogen_bonds_accepted": 0, "angle_from_the_leaving_atom": 94}, {"atoms": "Si2–Si3", "group": "SiH₃", "length_ang": 2.35, "bond_order": 0.96, "charge": 0.39, "angle_from_the_leaving_atom": 119}, {"atoms": "Si2–Si4", "group": "SiH₃", "length_ang": 2.355, "bond_order": 0.95, "charge": 0.37, "angle_from_the_leaving_atom": 121}, {"atoms": "Si2–O7", "group": "OH(O)", "length_ang": 2.139, "bond_order": 0.27, "charge": -0.43, "hydrogen_bonds_accepted": 0, "angle_from_the_leaving_atom": 87}]}, {"point": "saddle 1", "what": "Between the two ends of its descents, Si5–O7 forms and Si2–O6 breaks.", "unstable_mode_per_cm": "45i", "that_mode_mostly_changes": ["Si5–O7"], "free_energy_at_25_C_kJ_per_mol": {"ωB97M-V": 32.2, "PBE0-D3(BJ)": 42.2, "r²SCAN-D4": 35.3, "LC-ωPBE-D3(BJ)": 41.6, "CCSD(T)": 44.7, "ωB97M-V in C-PCM": 25.5}, "energy_without_thermal_terms_by_ωB97M-V_kJ_per_mol": -44.8, "centre": "Si2", "centre's_charge": 0.54, "centre's_neighbours": [{"atoms": "Si2–Si5", "group": "SiH₃, which leaves", "length_ang": 2.354, "bond_order": 0.95, "charge": 0.42}, {"atoms": "Si2–F1", "group": "F", "length_ang": 1.708, "bond_order": 0.49, "charge": -0.64, "hydrogen_bonds_accepted": 0, "angle_from_the_leaving_atom": 99}, {"atoms": "Si2–Si3", "group": "SiH₃", "length_ang": 2.347, "bond_order": 0.96, "charge": 0.39, "angle_from_the_leaving_atom": 121}, {"atoms": "Si2–Si4", "group": "SiH₃", "length_ang": 2.354, "bond_order": 0.96, "charge": 0.36, "angle_from_the_leaving_atom": 119}, {"atoms": "Si2–O6", "group": "OH(O)", "length_ang": 2.339, "bond_order": 0.18, "charge": -0.44, "hydrogen_bonds_accepted": 0, "angle_from_the_leaving_atom": 80}], "other_changing_bonds": [{"atoms": "Si5–O7", "length_ang": 2.568, "bond_order": 0.1}]}, {"point": "intermediate 2", "what": "an intermediate with the bond whole", "molecules": "Si₄H₁₀O₂F⁻ + 3 H₂O", "free_energy_at_25_C_kJ_per_mol": {"ωB97M-V": 22.8, "PBE0-D3(BJ)": 29.2, "r²SCAN-D4": 23.3, "LC-ωPBE-D3(BJ)": 33.8, "CCSD(T)": 33.9, "ωB97M-V in C-PCM": 11.4}, "energy_without_thermal_terms_by_ωB97M-V_kJ_per_mol": -58.1, "centre": "Si2", "centre's_charge": 0.5, "centre's_neighbours": [{"atoms": "Si2–Si5", "group": "SiH₃(O), which leaves", "length_ang": 2.373, "bond_order": 0.89, "charge": 0.53}, {"atoms": "Si2–F1", "group": "F", "length_ang": 1.684, "bond_order": 0.54, "charge": -0.62, "hydrogen_bonds_accepted": 0, "angle_from_the_leaving_atom": 106}, {"atoms": "Si2–Si3", "group": "SiH₃", "length_ang": 2.353, "bond_order": 0.96, "charge": 0.37, "angle_from_the_leaving_atom": 118}, {"atoms": "Si2–Si4", "group": "SiH₃", "length_ang": 2.356, "bond_order": 0.97, "charge": 0.36, "angle_from_the_leaving_atom": 116}]}, {"point": "saddle 2", "what": "Between the two ends of its descents, Si2–O7 forms and Si5–O7 breaks.", "unstable_mode_per_cm": "34i", "that_mode_mostly_changes": ["Si2–O7", "Si5–O7"], "free_energy_at_25_C_kJ_per_mol": {"ωB97M-V": 29.4, "PBE0-D3(BJ)": 37.3, "r²SCAN-D4": 30.0, "LC-ωPBE-D3(BJ)": 40.5, "CCSD(T)": 37.6, "ωB97M-V in C-PCM": 22.9}, "energy_without_thermal_terms_by_ωB97M-V_kJ_per_mol": -48.7, "centre": "Si2", "centre's_charge": 0.52, "centre's_neighbours": [{"atoms": "Si2–Si5", "group": "SiH₃(O), which leaves", "length_ang": 2.334, "bond_order": 0.93, "charge": 0.5}, {"atoms": "Si2–F1", "group": "F", "length_ang": 1.672, "bond_order": 0.56, "charge": -0.61, "hydrogen_bonds_accepted": 0, "angle_from_the_leaving_atom": 113}, {"atoms": "Si2–Si3", "group": "SiH₃", "length_ang": 2.354, "bond_order": 0.97, "charge": 0.36, "angle_from_the_leaving_atom": 110}, {"atoms": "Si2–Si4", "group": "SiH₃", "length_ang": 2.357, "bond_order": 0.97, "charge": 0.37, "angle_from_the_leaving_atom": 116}, {"atoms": "Si2–O7", "group": "O(O)(Si)", "length_ang": 2.776, "bond_order": 0.08, "charge": -0.57, "hydrogen_bonds_accepted": 1, "angle_from_the_leaving_atom": 46}], "other_changing_bonds": [{"atoms": "Si5–O7", "length_ang": 2.027, "bond_order": 0.27}]}, {"point": "intermediate 3", "what": "an adduct", "molecules": "Si₄H₁₀O₂F⁻ + 3 H₂O", "free_energy_at_25_C_kJ_per_mol": {"ωB97M-V": -19.0, "PBE0-D3(BJ)": -6.7, "r²SCAN-D4": -14.7, "LC-ωPBE-D3(BJ)": -9.5, "CCSD(T)": -8.2, "ωB97M-V in C-PCM": -23.3}, "energy_without_thermal_terms_by_ωB97M-V_kJ_per_mol": -94.5, "centre": "Si2", "centre's_charge": 0.6, "centre's_neighbours": [{"atoms": "Si2–Si5", "group": "SiH₃, which leaves", "length_ang": 2.36, "bond_order": 0.93, "charge": 0.35}, {"atoms": "Si2–F1", "group": "F", "length_ang": 1.815, "bond_order": 0.38, "charge": -0.68, "hydrogen_bonds_accepted": 0, "angle_from_the_leaving_atom": 88}, {"atoms": "Si2–Si3", "group": "SiH₃", "length_ang": 2.353, "bond_order": 0.95, "charge": 0.35, "angle_from_the_leaving_atom": 119}, {"atoms": "Si2–Si4", "group": "SiH₃", "length_ang": 2.353, "bond_order": 0.94, "charge": 0.35, "angle_from_the_leaving_atom": 121}, {"atoms": "Si2–O7", "group": "O(O)", "length_ang": 1.879, "bond_order": 0.44, "charge": -0.52, "hydrogen_bonds_accepted": 2, "angle_from_the_leaving_atom": 88}]}, {"point": "saddle 3", "what": "Between the two ends of its descents, Si5–O7 forms, Si2–Si5 breaks, O6–O7 breaks and H20 moves from O10 to O6.", "unstable_mode_per_cm": "391i", "that_mode_mostly_changes": ["O6–O7", "Si5–O7"], "free_energy_at_25_C_kJ_per_mol": {"ωB97M-V": 10.6, "PBE0-D3(BJ)": 5.0, "r²SCAN-D4": -21.6, "LC-ωPBE-D3(BJ)": 34.0, "CCSD(T)": 5.8, "ωB97M-V in C-PCM": 4.1}, "energy_without_thermal_terms_by_ωB97M-V_kJ_per_mol": -59.6, "centre": "Si2", "centre's_charge": 0.78, "centre's_neighbours": [{"atoms": "Si2–Si5", "group": "SiH₃, which leaves", "length_ang": 2.479, "bond_order": 0.68, "charge": 0.28}, {"atoms": "Si2–F1", "group": "F", "length_ang": 1.76, "bond_order": 0.41, "charge": -0.61, "hydrogen_bonds_accepted": 2, "angle_from_the_leaving_atom": 163}, {"atoms": "Si2–Si3", "group": "SiH₃", "length_ang": 2.358, "bond_order": 0.92, "charge": 0.31, "angle_from_the_leaving_atom": 94}, {"atoms": "Si2–Si4", "group": "SiH₃", "length_ang": 2.353, "bond_order": 0.93, "charge": 0.3, "angle_from_the_leaving_atom": 94}, {"atoms": "Si2–O7", "group": "O(O)", "length_ang": 1.719, "bond_order": 0.66, "charge": -0.57, "hydrogen_bonds_accepted": 0, "angle_from_the_leaving_atom": 71}], "other_changing_bonds": [{"atoms": "Si5–O7", "length_ang": 2.513, "bond_order": 0.15}, {"atoms": "O6–O7", "length_ang": 1.613, "bond_order": 0.81}]}, {"point": "the products' complex", "molecules": "Si₄H₁₀O₂F⁻ + 3 H₂O", "free_energy_at_25_C_kJ_per_mol": {"ωB97M-V": -528.4, "PBE0-D3(BJ)": -493.8, "r²SCAN-D4": -510.0, "LC-ωPBE-D3(BJ)": -513.3, "CCSD(T)": -526.1, "ωB97M-V in C-PCM": -536.4}, "energy_without_thermal_terms_by_ωB97M-V_kJ_per_mol": -609.5, "centre": "Si2", "centre's_charge": 1.14, "centre's_neighbours": [{"atoms": "Si2–Si5", "group": "SiH₃(O), which leaves", "length_ang": 3.181, "bond_order": 0, "charge": 0.99}, {"atoms": "Si2–F1", "group": "F", "length_ang": 1.815, "bond_order": 0.4, "charge": -0.68, "hydrogen_bonds_accepted": 0}, {"atoms": "Si2–Si3", "group": "SiH₃", "length_ang": 2.358, "bond_order": 0.9, "charge": 0.3}, {"atoms": "Si2–Si4", "group": "SiH₃", "length_ang": 2.36, "bond_order": 0.9, "charge": 0.29}, {"atoms": "Si2–O7", "group": "O(Si)", "length_ang": 1.793, "bond_order": 0.5, "charge": -1.03, "hydrogen_bonds_accepted": 1}, {"atoms": "Si2–O9", "group": "OH", "length_ang": 1.706, "bond_order": 0.67, "charge": -0.87, "hydrogen_bonds_accepted": 1}]}], "barrier": {"at_25_C_kJ_per_mol": {"ωB97M-V": 33.0, "PBE0-D3(BJ)": 42.2, "r²SCAN-D4": 35.3, "LC-ωPBE-D3(BJ)": 43.5, "CCSD(T)": 44.7, "ωB97M-V in C-PCM": 38.0}, "range_over_the_methods_kJ_per_mol": 11.7, "that_range_as_percent_of_ωB97M-V's_barrier": 36, "by_ωB97M-V_it_runs": "from the separate reactants to held point 1", "its_parts_by_ωB97M-V_kJ_per_mol": {"energy_in_a_vacuum": -83.8, "the_continuum": 47.0, "zero_point_energy": 10.8, "thermal_enthalpy": -3.4, "minus_T_times_entropy": 62.3}, "the_same_rise_by_the_structures'_B3LYP-D4_kJ_per_mol": 40.4}, "rates": [{"celsius": 25, "barrier_by_ωB97M-V_kJ_per_mol": 33.0, "log10_of_the_rate_per_second_with_1_mol_per_L_of_etchant": {"ωB97M-V": 7.0, "PBE0-D3(BJ)": 5.4, "r²SCAN-D4": 6.6, "LC-ωPBE-D3(BJ)": 5.2, "CCSD(T)": 5.0, "ωB97M-V in C-PCM": 6.1}, "log10_of_the_dilute_rate_constant_from_the_separate_reactants_by_ωB97M-V_L_per_mol_s": 7.0}, {"celsius": 80, "barrier_by_ωB97M-V_kJ_per_mol": 44.2, "log10_of_the_rate_per_second_with_1_mol_per_L_of_etchant": {"ωB97M-V": 6.3, "PBE0-D3(BJ)": 4.8, "r²SCAN-D4": 5.9, "LC-ωPBE-D3(BJ)": 4.9, "CCSD(T)": 4.5, "ωB97M-V in C-PCM": 6.3}}], "other_minima": [{"point": "intermediate 4", "what": "an adduct", "molecules": "Si₄H₁₀OF⁻ + H₂O₂ + 2 H₂O", "free_energy_at_25_C_kJ_per_mol": {"ωB97M-V": 3.1, "PBE0-D3(BJ)": 10.8, "r²SCAN-D4": 8.7, "LC-ωPBE-D3(BJ)": 8.3, "CCSD(T)": 15.8, "ωB97M-V in C-PCM": -4.7}, "energy_without_thermal_terms_by_ωB97M-V_kJ_per_mol": -76.5, "centre": "Si2", "centre's_charge": 0.6, "centre's_neighbours": [{"atoms": "Si2–Si5", "group": "SiH₃, which leaves", "length_ang": 2.351, "bond_order": 0.95, "charge": 0.35}, {"atoms": "Si2–F1", "group": "F", "length_ang": 1.855, "bond_order": 0.35, "charge": -0.69, "hydrogen_bonds_accepted": 0, "angle_from_the_leaving_atom": 87}, {"atoms": "Si2–Si3", "group": "SiH₃", "length_ang": 2.351, "bond_order": 0.95, "charge": 0.35, "angle_from_the_leaving_atom": 119}, {"atoms": "Si2–Si4", "group": "SiH₃", "length_ang": 2.351, "bond_order": 0.95, "charge": 0.36, "angle_from_the_leaving_atom": 120}, {"atoms": "Si2–O8", "group": "OH", "length_ang": 1.864, "bond_order": 0.46, "charge": -0.86, "hydrogen_bonds_accepted": 2, "angle_from_the_leaving_atom": 95}]}], "net_reaction": {"about": "That bond's reaction with the neutral reagent, between separate molecules in the continuum with no explicit water, each at 1 mol/L but for water, which is pure. The path's own products may differ from these, as by taking up water. Against eight measured equilibria, ωB97M-V's net reactions are 28 kJ/mol (109%) too favourable for the four in which HF replaces a borate's OH, and 6 (47%) off on average for the rest.", "smiles": "F[Si]([SiH3])([SiH3])[SiH3] + OO >> F[Si]([SiH3])([SiH3])O[SiH3] + O", "free_energy_at_25_C_kJ_per_mol": {"ωB97M-V": -517.8, "PBE0-D3(BJ)": -490.4, "r²SCAN-D4": -504.8, "LC-ωPBE-D3(BJ)": -506.5, "CCSD(T)": -526.7, "ωB97M-V in C-PCM": -520.0}, "energy_without_thermal_terms_by_ωB97M-V_kJ_per_mol": -533.5}, "other_saddles_or_held_points": {"about": "These are the structures' own B3LYP-D4 energies, with no thermal terms, above the reactants' complex. None is on the paths above.", "list": [{"between": ["the reactants' complex", "intermediate 4"], "is_a_saddle": true, "energy_kJ_per_mol": 0.3, "changing_bonds_ang": ["Si–O 2.38", "O–H 1.31", "O–H 1.13"]}, {"between": ["the reactants' complex", "a side reaction's product"], "is_a_saddle": false, "energy_kJ_per_mol": 13.8, "changing_bonds_ang": ["Si–O 3.77"]}, {"between": ["the products' complex", "intermediate 2"], "is_a_saddle": true, "energy_kJ_per_mol": 17.6, "changing_bonds_ang": ["Si–Si 2.47", "Si–O 2.50", "O–O 1.57", "O–H 1.78"]}, {"between": ["an adduct", "a side reaction's product"], "is_a_saddle": true, "energy_kJ_per_mol": 22.1, "changing_bonds_ang": ["Si–O 2.67", "Si–O 2.54"]}]}, "starts_in_the_search": 8377, "doubts": ["Some of these results are doubtful; see the notes after them."], "series": ["Si–SiH₃, with F or SiH₃ on the centre, in which what changes is the number of SiH₃ groups on the centre", "MF with three M′H₃ groups, one of which leaves, in which what changes is the elements M and M′", "Si(SiH₃)₂F–SiH₃ with each etchant"], "structures_ang": {"the separate cluster": ["F -0.665 1.652 -1.387", "Si -0.177 0.442 -0.370", "Si -0.262 -1.583 -1.567", "Si 2.020 0.928 0.317", "Si -1.659 0.408 1.457", "H 0.639 -1.534 -2.748", "H 0.185 -2.668 -0.656", "H -1.647 -1.870 -2.024", "H 2.937 0.975 -0.852", "H 2.462 -0.149 1.241", "H 2.073 2.232 1.028", "H -1.228 -0.676 2.378", "H -1.630 1.705 2.182", "H -3.047 0.138 1.001"], "the reactants' complex": ["F -1.758 -2.967 1.696", "Si -0.885 -1.792 0.860", "Si -2.006 -1.646 -1.196", "Si -1.067 0.079 2.271", "Si 1.275 -2.707 0.771", "O -0.624 1.997 -2.534", "O -0.615 2.102 -1.074", "O 1.411 3.662 -0.481", "O 0.467 -0.043 -0.394", "O 2.549 1.423 0.801", "H -1.088 -1.969 -2.320", "H -2.552 -0.281 -1.421", "H -3.146 -2.605 -1.251", "H -1.561 1.278 1.547", "H -2.022 -0.214 3.376", "H 0.246 0.411 2.883", "H 2.228 -1.895 1.573", "H 1.285 -4.093 1.318", "H 1.778 -2.765 -0.627", "H -0.011 0.863 -0.686", "H 1.876 3.876 -1.303", "H 1.874 0.796 0.460", "H 0.621 3.093 -0.762", "H 0.895 -0.375 -1.197", "H -1.440 1.497 -2.704", "H 2.268 2.274 0.396"], "held point 1": ["F 1.167 3.679 -0.234", "Si 0.608 2.121 0.035", "Si 0.296 1.221 -2.110", "Si 2.327 1.119 1.292", "Si -1.373 2.445 1.262", "O -0.162 -0.403 0.469", "O -1.508 -0.977 0.372", "O 1.156 -2.513 -0.787", "O -1.520 -2.660 2.354", "O -1.409 -2.468 -1.736", "H -1.092 0.725 -2.289", "H 0.540 2.266 -3.145", "H 1.240 0.103 -2.368", "H 1.901 0.890 2.697", "H 2.747 -0.180 0.707", "H 3.515 2.017 1.313", "H -1.406 1.596 2.480", "H -1.440 3.870 1.691", "H -2.583 2.163 0.447", "H 0.409 -1.108 0.080", "H 0.311 -2.610 -1.293", "H 1.786 -2.139 -1.422", "H -1.514 -2.009 1.572", "H -0.973 -3.403 2.061", "H -1.509 -1.840 -0.933", "H -1.514 -1.904 -2.516"], "intermediate 1": ["F 2.421 2.337 0.170", "Si 1.220 1.110 -0.112", "Si -0.228 2.511 -1.322", "Si 2.697 -0.280 -1.308", "Si 0.804 0.730 2.170", "O -1.501 -0.013 0.135", "O -0.253 -0.387 -0.520", "O -2.211 -2.025 1.651", "O 0.058 -2.884 0.401", "O -3.243 -0.239 -1.808", "H -1.037 1.803 -2.347", "H 0.580 3.543 -2.036", "H -1.160 3.255 -0.430", "H 2.121 -1.593 -1.703", "H 3.143 0.409 -2.552", "H 3.919 -0.546 -0.498", "H -0.232 1.651 2.713", "H 2.054 1.011 2.937", "H 0.403 -0.663 2.493", "H -0.056 -1.313 -0.190", "H -1.959 -1.205 1.110", "H -2.071 -1.773 2.576", "H -0.730 -2.777 0.989", "H 0.815 -2.956 1.002", "H -2.989 0.433 -2.457", "H -2.564 -0.139 -1.064"], "saddle 1": ["F 2.864 0.393 2.073", "Si 1.629 0.312 0.896", "Si 2.781 -0.777 -0.835", "Si 1.352 2.621 0.529", "Si 0.002 -0.832 2.157", "O -0.057 0.094 -0.710", "O -0.680 -1.156 -0.298", "O -2.180 1.754 -0.414", "O -0.629 -2.564 -2.519", "O -3.262 -0.738 -0.134", "H 2.204 -2.109 -1.155", "H 4.210 -0.990 -0.466", "H 2.764 0.037 -2.081", "H 2.653 3.330 0.695", "H 0.397 3.220 1.503", "H 0.846 2.916 -0.838", "H 0.455 -0.584 3.574", "H -0.024 -2.315 2.073", "H -1.360 -0.246 2.131", "H -0.655 -2.025 -1.666", "H -0.791 0.765 -0.636", "H -2.454 2.186 -1.238", "H -2.271 -0.947 -0.166", "H -1.485 -2.403 -2.939", "H -2.778 0.972 -0.317", "H -3.530 -0.914 0.780"], "intermediate 2": ["F 3.230 0.205 2.143", "Si 2.073 0.201 0.919", "Si 3.263 -0.525 -0.976", "Si 1.602 2.497 0.684", "Si 0.286 -1.153 1.696", "O 0.195 -0.101 -0.877", "O -0.164 -1.326 -0.186", "O -1.852 1.573 -0.403", "O -2.495 -2.215 -1.078", "O -3.968 0.051 -1.185", "H 2.789 -1.848 -1.464", "H 4.718 -0.666 -0.675", "H 3.142 0.439 -2.104", "H 2.785 3.332 1.040", "H 0.484 2.929 1.570", "H 1.219 2.832 -0.714", "H 0.786 -1.117 3.170", "H 0.143 -2.648 1.657", "H -0.978 -0.396 1.967", "H -1.601 -1.889 -0.760", "H -0.576 0.511 -0.700", "H -1.908 1.714 0.554", "H -3.491 -0.821 -1.164", "H -2.329 -2.616 -1.944", "H -2.675 1.071 -0.638", "H -4.680 -0.033 -0.532"], "saddle 2": ["F 2.755 0.417 2.669", "Si 1.719 0.301 1.361", "Si 2.913 -0.847 -0.311", "Si 1.458 2.536 0.658", "Si -0.253 -0.835 1.880", "O -1.012 0.802 -0.426", "O -0.488 -0.518 -0.109", "O -2.288 -2.118 -1.237", "O -0.101 0.924 -3.014", "O -3.688 0.131 -0.500", "H 2.736 -2.321 -0.208", "H 4.376 -0.568 -0.228", "H 2.451 -0.427 -1.662", "H 0.306 3.216 1.307", "H 1.312 2.651 -0.814", "H 2.685 3.292 1.043", "H 0.019 -1.129 3.372", "H -0.331 -2.262 1.435", "H -1.527 -0.082 2.079", "H -0.445 0.912 -2.088", "H -1.993 0.665 -0.394", "H -2.378 -2.915 -0.694", "H -3.390 -0.779 -0.745", "H 0.774 0.512 -2.946", "H -1.540 -1.599 -0.816", "H -4.072 0.040 0.385"], "intermediate 3": ["F 2.568 0.021 1.765", "Si 1.161 -0.071 0.621", "Si 2.641 -0.879 -1.021", "Si 0.899 2.252 0.893", "Si 0.160 -1.593 2.121", "O -0.213 0.534 -1.682", "O -0.362 -0.254 -0.464", "O -2.517 2.050 -1.596", "O -0.885 -2.734 -1.469", "O -2.745 0.479 0.644", "H 1.990 -1.459 -2.230", "H 3.513 -1.948 -0.452", "H 3.565 0.192 -1.498", "H -0.374 2.822 0.372", "H 2.009 3.003 0.236", "H 0.966 2.612 2.340", "H 1.048 -2.777 2.306", "H -1.182 -2.114 1.739", "H 0.014 -0.962 3.465", "H -0.687 -1.837 -1.098", "H -1.013 1.121 -1.661", "H -2.323 2.963 -1.337", "H -3.367 -0.261 0.593", "H -0.182 -2.886 -2.117", "H -2.792 1.602 -0.760", "H -1.891 0.124 0.290"], "saddle 3": ["F 1.076 1.199 -0.623", "Si 0.505 -0.437 -0.933", "Si 2.264 -0.911 -2.431", "Si 0.810 -1.282 1.242", "Si -0.880 -2.359 -1.664", "O -1.407 1.697 -1.239", "O -1.043 0.136 -1.414", "O -0.849 1.814 3.154", "O 1.361 2.729 1.727", "O -2.611 1.173 1.165", "H 3.560 -0.257 -2.089", "H 2.514 -2.377 -2.513", "H 1.897 -0.455 -3.803", "H 1.281 -2.694 1.160", "H 1.791 -0.534 2.077", "H -0.484 -1.295 1.981", "H -1.286 -2.335 -3.100", "H -2.127 -2.580 -0.874", "H -0.082 -3.618 -1.503", "H -2.193 1.399 0.296", "H -1.265 2.520 3.671", "H -0.516 2.051 -1.046", "H 1.317 2.200 0.910", "H -1.509 1.587 2.451", "H 0.585 2.424 2.252", "H -2.709 0.209 1.146"], "the products' complex": ["F -1.434 -2.237 -1.561", "Si -0.551 -1.098 -0.457", "Si -2.029 -1.830 1.229", "Si 1.385 -2.305 -1.060", "Si 1.423 0.094 1.734", "O -1.441 2.218 1.111", "O 0.248 0.109 0.601", "O 0.996 1.920 -2.166", "O -1.009 0.184 -1.484", "O 0.578 3.799 -0.116", "H -1.710 -1.314 2.593", "H -3.429 -1.401 0.931", "H -2.068 -3.318 1.336", "H 1.289 -3.736 -0.651", "H 1.552 -2.301 -2.544", "H 2.664 -1.789 -0.489", "H 2.713 0.591 1.187", "H 1.025 0.979 2.860", "H 1.645 -1.277 2.268", "H -0.890 1.425 0.902", "H 0.280 1.278 -1.931", "H 1.820 1.427 -2.035", "H -1.519 -0.127 -2.247", "H -2.172 2.182 0.476", "H -0.153 3.352 0.361", "H 0.787 3.174 -0.846"], "intermediate 4": ["F -0.095 -2.972 -1.348", "Si 0.296 -1.238 -0.816", "Si 2.203 -2.134 0.229", "Si -1.774 -1.336 0.294", "Si 0.386 -0.709 -3.105", "O -1.238 2.318 -0.823", "O -0.763 3.466 -0.085", "O 0.599 0.507 -0.235", "O -1.353 2.729 2.442", "O 0.503 0.737 2.439", "H 3.134 -1.108 0.784", "H 2.999 -2.978 -0.708", "H 1.820 -3.022 1.366", "H -2.873 -1.605 -0.679", "H -2.165 -0.117 1.056", "H -1.787 -2.472 1.260", "H 0.892 0.665 -3.394", "H 1.257 -1.658 -3.857", "H -0.968 -0.804 -3.727", "H -1.034 3.250 0.851", "H 1.445 0.877 -0.532", "H 0.599 0.655 1.450", "H -0.531 1.628 -0.633", "H -2.223 2.304 2.496", "H 1.369 1.032 2.756", "H -0.699 1.986 2.521"]}, "notes_on_the_results": {"doubts": ["The highest point of the climb is held point 1, and no saddle, so the barrier is only a rough one."]}, "run_times": ["search by a learned potential (OrbMol-v2) plus a model of solvation (26 atoms): 562 s on 32 vCPUs (AMD EPYC).", "convergence of saddles, with the descents to their ends, by B3LYP-D4 in C-PCM water, in PySCF, 11 runs (26 atoms): 140 to 3,445 s each on 8 vCPUs (AMD EPYC, Intel Xeon).", "relaxation of the lowest candidates by B3LYP-D4 in C-PCM water, in PySCF, 6 runs (26 atoms): 418 to 655 s each on 8 vCPUs (AMD EPYC, Intel Xeon).", "vibrations by B3LYP-D4 in C-PCM water, in PySCF, 12 runs (14 to 26 atoms): 118 to 1,124 s each on 16 vCPUs (AMD EPYC, Intel Xeon).", "search by a learned potential (OrbMol-v2) plus a model of solvation, 3 runs (12 to 15 atoms): 19 to 329 s each on 16 vCPUs (AMD EPYC).", "relaxation of the lowest candidates by B3LYP-D4 in C-PCM water, in PySCF, 5 runs (3 to 15 atoms): 17 to 177 s each on 4 vCPUs (AMD EPYC).", "vibrations by B3LYP-D4 in C-PCM water, in PySCF, 3 runs (3 to 12 atoms): 7 to 170 s each on 4 vCPUs (AMD EPYC).", "search by a learned potential (OrbMol-v2) plus a model of solvation, 2 runs (3 to 4 atoms): 10 to 60 s each on 4 vCPUs (AMD EPYC).", "def2-TZVPD single points in PySCF, in four functionals in SMD water, and in ωB97M-V also in C-PCM and a vacuum, 15 runs (3 to 26 atoms): 18 to 1,097 s each on 4 vCPUs (AMD EPYC, Intel Xeon)."]}